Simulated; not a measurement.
{"formula": "Rh5In4Ga", "space_group": "P4/mmm", "property": "plasma frequency and Fermi velocity", "method": {"name": "r²SCAN", "program": "The DFT code and BoltzTraP2 26.3.1", "known_error": "In our tests on 28 metals, its plasma frequencies missed the measured ones by 13% in the median and were mostly too high, most of all in the magnets Fe and FeSn, at 1.7 and 2.6 times the measured."}, "notes": ["BoltzTraP2 interpolated the bands from 144 irreducible k-points. The sums over the Fermi surface are at 300 K, without spin–orbit coupling. The plasma frequency is Drude's, unscreened. All electrons are taken to have one mean free path λ, which isn't calculated. Correlations that make electrons heavier are left out."], "values": {"plasma_frequency_eV": 4.75, "rms_fermi_velocity_1e5_m_per_s": 6.92, "resistivity_times_mean_free_path_1e-16_ohm_m2": 17.1, "lowest_plasma_frequency_eV": 4.72, "highest_plasma_frequency_eV": 4.81, "resistivity_times_mean_free_path_along_best_axis_1e-16_ohm_m2": 16.0, "resistivity_times_mean_free_path_along_worst_axis_1e-16_ohm_m2": 17.7}, "structure": {"cell": {"a": 3.087, "c": 16.644}, "sites": [["Rh", "1a", 0, 0, 0], ["Rh", "2g", 0, 0, 0.2068], ["Rh", "2g", 0, 0, 0.4134], ["In", "2h", 0.5, 0.5, 0.1029], ["In", "2h", 0.5, 0.5, 0.3078], ["Ga", "1d", 0.5, 0.5, 0.5]], "relaxed_in": "r²SCAN", "starting_structure": "a calculated one from the Alexandria database"}, "ground_state": {"method": "r²SCAN", "program": "dft", "energy_above_hull_meV_per_atom": 6, "magnetic_order": "none"}, "notes_on_the_results": {"notes": ["The plasma frequency is 4.72 eV in the ab plane and 4.81 along c, with a root mean square of 4.75. On their own k-mesh, these sums have 0.29 states per eV and atom at the Fermi level.", "The resistivity times λ is 17.7 × 10⁻¹⁶ Ω m² in the ab plane and 16.0 along c, with a harmonic mean of 17.1."]}, "run_times": {"this_property": ["r²SCAN single point with band energies (10 atoms, 324 k-points, bands at 63 k-points): 19 s on 4 vCPUs (AMD EPYC).", "r²SCAN single point with band energies, 2 runs (10 atoms, 324 k-points): 9 s (bands at 144 k-points) and 15 s (bands at 320 k-points) on 16 vCPUs (AMD EPYC).", "BoltzTraP2, band interpolation and Boltzmann transport, 2 runs (10 atoms): 8 s (11 bands, 63 irreducible k-points) and 10 s (12 bands, 144 irreducible k-points) on 4 vCPUs (AMD EPYC).", "Together these used 8.9 vCPU-minutes."]}}